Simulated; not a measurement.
{"formula": "In4SbAs3", "space_group": "P-43m", "property": "dilute substitutional solute", "of": {"solute": "Sn"}, "method": {"name": "r²SCAN+rVV10 supercell, relaxed in a fixed cell and corrected for its strain", "program": "dft", "known_error": "In pure non-magnetic metals, plain r²SCAN missed 22 measured heats of solution by 0.13 eV on average and up to 0.5, 32 changes of volume by 0.6 Å³ and up to 3.8, with transition metals' the worst, and 18 bindings with a vacancy by 0.07 eV and up to 0.2, and all three heats at saturation were 0.3 to 0.7 eV too high; no compound was checked."}, "notes": ["One atom of Sn took the place of one of In or As or Sb in a supercell of 48 atoms that repeats every 10.7 Å, and the atoms were relaxed in the fixed cell. Each of three unlike sites was calculated.", "No site between the atoms was calculated. Each relaxation kept its starting symmetry, so a lower form with less would have been missed. Zero-point motion and the entropy of vibrations are left out.", "The values leave out spin–orbit coupling."], "caution": "Some of these results are doubtful; see the notes after them.", "values": {"heat_of_solution_from_its_element_eV": null, "heat_of_solution_at_saturation_eV": null, "change_of_volume_Å3_per_solute_atom": null}, "structure": {"cell": {"a": 6.195}, "sites": [["In", "4e", 0.2582, 0.2582, 0.2582], ["Sb", "1a", 0, 0, 0], ["As", "3c", 0, 0.5, 0.5]], "relaxed_in": "r²SCAN+rVV10", "starting_structure": "an ordered model of a disordered alloy, made by putting other elements into a structure from the Materials Project or the Crystallography Open Database and relaxing it with the learned potential PET-OMat"}, "ground_state": {"method": "r²SCAN+rVV10", "program": "dft", "energy_above_hull_meV_per_atom": 18, "magnetic_order": "none"}, "notes_on_the_results": {"notes": ["With the Sn on In, a check fails. The electrons or holes that it frees crowd the bands of so small a supercell, which can make its energy far too high. So the numbers below are only as calculated, and none counts as a value.", "Its heat of solution on In is 0.65 eV, counted from grey Sn (space group Fd-3m). That is for the growth of the host that favours the solute most, with a chemical potential, counted from the element at 0 K, of −0.40 eV for In, in equilibrium with elemental Sb and solid InAs from the Materials Project. It would be 0.69 eV on As and 0.78 eV on Sb, in the growth that favours each. So those differences aren't site preferences. In a growth in which the host is poorest in In, the Sn prefers the site of In to that of As by 0.45 eV. In a growth in which the host is poorest in As, the Sn prefers the site of As to that of Sb by 0.09 eV. In a growth in which the host is poorest in Sb, the Sn prefers the site of As to that of Sb by 0.09 eV. At saturation the heat on In is 0.67 eV, with chemical potentials, counted from the elements at 0 K, of 0.00 eV for Sn and −0.39 eV for In, in equilibrium with solid InAs from the Materials Project and solid SnSb from the Materials Project. The higher that is, the less dissolves. r²SCAN+rVV10 puts grey tin about 0.1 eV too low beside the metal, which raises a heat that is counted from it.", "Relaxing moves the nearest atoms: 3 As by 0.03 Å outwards on average; 1 Sb by under 0.01 Å. By the cell's stress and the host's bulk modulus, each atom of Sn would swell the crystal by 8.1 Å³, or 27% of a mean atom's volume. No moment was put on the solute.", "Only the neutral solute was calculated. The host's bands only touch or overlap slightly, so the real crystal may have a gap, and a charged solute may then cost less.", "The remaining notes are on the crystal's structure and ground state.", "The ground state's bands, in r²SCAN+rVV10, touch or overlap only slightly, and that functional can close a real gap."]}, "run_times": {"this_property": ["Choice of a supercell: 2 s on 16 vCPUs (Intel Xeon).", "r²SCAN+rVV10 single point, 3 runs (8 atoms, 882 k-points): 61 to 91 s each on 4 vCPUs (AMD EPYC), summing to 3.6 min.", "r²SCAN+rVV10 single point, 3 runs (48 atoms, 147 k-points): 3.7 to 6.4 min each on 16 vCPUs (AMD EPYC), summing to 14 min.", "r²SCAN+rVV10 relaxation in a fixed cell, 6 runs (48 atoms, 16 k-points): from 52 s (4 steps) to 1.8 min (6 steps) on 16 vCPUs (AMD EPYC), summing to 6.8 min.", "Together these used 5.8 vCPU-hours.", "Its runs, timed or not, include those on the perfect crystal, but not any shared ones behind its elements' energies and its competing phases."]}}